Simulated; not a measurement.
{"formula": "Nb2Ge", "space_group": "Pnma", "property": "electric field gradients and quadrupole couplings", "method": {"name": "r²SCAN", "program": "dft", "known_error": "In our tests on 74 crystals, 83 quadrupole couplings of various elements lay typically 10% from the measured ones, and within 25% four times in five, though small ones can be far off."}, "notes": ["The gradients are for atoms at rest. Vzz is the tensor's principal value of largest size. A coupling is the size of eQVzz/h, for the isotope's tabulated quadrupole moment Q (Stone, IAEA, INDC(NDS)-0833, 2021). A site's number counts its element's sites in the structure's order."], "caution": "Some of these results are doubtful; see the notes after them.", "values": {"sites": {"Nb1": {"Vzz_1e21_V_per_m2": 2.75, "asymmetry": 0.92, "Vzz_axis": "at 59° to its shortest bond (to Ge)", "isotope": "93Nb", "quadrupole_coupling_size_MHz": 21.3, "highest_NQR_line_MHz": 3.3}, "Nb2": {"Vzz_1e21_V_per_m2": -4.39, "asymmetry": 0.79, "Vzz_axis": "at 81° to its shortest bond (to Ge)", "isotope": "93Nb", "quadrupole_coupling_size_MHz": 34.0, "highest_NQR_line_MHz": 5.36}, "Ge": {"Vzz_1e21_V_per_m2": -4.95, "asymmetry": 0.41, "isotope": "73Ge", "quadrupole_coupling_size_MHz": 23.5, "highest_NQR_line_MHz": 3.86}}}, "structure": {"cell": {"a": 6.821, "b": 3.545, "c": 8.497}, "sites": [["Nb", "4c", 0.0491, 0.25, 0.1714], ["Nb", "4c", 0.1369, 0.25, 0.5629], ["Ge", "4c", 0.2444, 0.25, 0.8605]], "relaxed_in": "r²SCAN", "starting_structure": "a calculated one from the Alexandria database"}, "ground_state": {"method": "r²SCAN", "program": "dft", "energy_above_hull_meV_per_atom": 0, "magnetic_order": "none"}, "notes_on_the_results": {"notes": ["By Löwdin's projections, Nb1's d orbitals hold 4.30 electrons, and dxy + dx²−y² − (dxz + dyz)/2 − dz² is +0.08, with z along the axis of Vzz; Nb2's d orbitals hold 4.37 electrons, and dxy + dx²−y² − (dxz + dyz)/2 − dz² is −0.10, with z along the axis of Vzz. These counts move charge from anions to cations, so they compare only between sites with like neighbours, and to about 0.03 electron. A positive imbalance makes Vzz more positive, but uneven p orbitals, which aren't counted, often outweigh it.", "At Ge, a coarser mesh of k-points may change the gradient by up to a quarter, or by 0.04 × 10²¹ V/m² where it is small.", "Where the asymmetry is near 1, Vzz's sign and axis say little."]}, "run_times": {"this_property": ["r²SCAN single point with electric field gradients (12 atoms, 910 k-points): 12 s on 16 vCPUs (AMD EPYC).", "r²SCAN single point with electric field gradients (12 atoms, 400 k-points): 24 s on 4 vCPUs (AMD EPYC).", "r²SCAN single point (12 atoms, 400 k-points): 38 s on 4 vCPUs (AMD EPYC).", "Together these used 7.3 vCPU-minutes."]}}